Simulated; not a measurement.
{"formula": "Rb2PtI5", "space_group": "Cmmm", "property": "optical response and colour of a metal", "method": {"name": "r²SCAN+rVV10", "program": "dft", "known_error": "In our tests on 21 metals, its reflectance near 633 nm missed the measured one by 4 percentage points in the median, but by 19 to 28 in copper, TiN and AuAl₂, and in an earlier test by 38 in VN."}, "notes": ["The spectrum is that of independent particles, without local fields or spin–orbit coupling. The free electrons' damping isn't calculated, but taken as 0.1 eV. The transitions between bands are smeared by 0.1 eV, and their lifetimes, which would smooth peaks and dips, are left out.", "A reflectance is a flat surface's at normal incidence, and the colour is that of its mirror reflection in daylight. They and ε are means over polarisations. The film is free-standing and has that mean ε, and the sunlight is AM1.5G. The sphere is far smaller than the wavelength, and a value for a range is a mean over photon energy. The dip is the lowest clear local minimum from 390 to 750 nm, and its place is only rough.", "The lowest plasmon is taken as the first energy at which ε₁ rises through zero with an ε₂ under 2, or under 5 if that zero is sharp. The strongest peak of energy loss can lie far higher."], "caution": "Some of these results are doubtful; see the notes after them.", "structure": {"cell": {"a": 9.95, "b": 11.897, "c": 5.671}, "sites": [["Rb", "4e", 0.25, 0.25, 0], ["Pt", "2c", 0.5, 0, 0.5], ["I", "2b", 0.5, 0, 0], ["I", "4h", 0.2303, 0, 0.5], ["I", "4j", 0, 0.2757, 0.5]], "relaxed_in": "r²SCAN+rVV10", "starting_structure": "a calculated one from the Alexandria database"}, "values": {"unscreened_plasma_energy_of_free_electrons_eV": 2.25, "least_unscreened_plasma_energy_over_polarisations_eV": 0.28, "polarisation_of_plasmon_and_onset": "along c", "lowest_plasmon_eV": 1.96, "interband_onset_eV": null, "width_of_clear_window_above_plasmon_eV": 0.99, "reflectance_percent": {"450 nm": 10, "550 nm": 20, "633 nm": 27, "650 nm": 32}, "permittivity_at_633_nm": {"ε1": 6.5, "ε2": 2.3}, "dip_in_reflectance": {"wavelength_nm": 430, "reflectance_percent": 9}, "interband_ε2": {"0.5 eV": 0.21, "0.75 eV": 0.09, "1 eV": 0.07, "1.25 eV": 0.13, "1.5 eV": 0.35, "2 eV": 2.8, "3 eV": 1.1, "5 eV": 1.6}, "colour_CIELAB": {"L*": 52, "a*": 0, "b*": 20, "C*": 20}, "sunlight_absorbed_by_an_opaque_piece_percent": 68, "daylight_through_a_10_nm_film_percent": 65, "width_of_hyperbolic_range_eV": 1.59, "absorption_of_a_small_sphere_in_water_um2_per_um3": {"400 to 700 nm": 10, "700 to 1350 nm": 17}, "mean_interband_ε2_from_800_to_2500_nm": 0.14}, "ground_state": {"method": "r²SCAN+rVV10", "program": "dft", "energy_above_hull_meV_per_atom": 37, "magnetic_order": "none"}, "notes_on_the_results": {"notes": ["The free electrons' plasma energy is 2.25 eV (0.3 along a, 0.3 along b and 3.9 along c). The plasmon is given for light polarised along c, where the crystal conducts best. With the transitions between bands, the lowest plasmon lies at 1.96 eV, where that polarisation's ε₁ rises through zero and ε₂, with the free electrons' part, is 0.31. By axis, the lowest plasmons are: none under 8 eV along a, 2.63 eV along b and 1.96 eV along c.", "Up to 8 eV, the mean ε₂ of the transitions between bands has local peaks of 4.6 at 2.2 eV, 2.8 at 4.2 eV and 6.0 at 7.1 eV. For light polarised along c, the ε₂ of the transitions between bands is already over 1 at 0.3 eV, the lowest energy that is looked at, so no onset is given. But it falls under 1 higher up. Counting only energies below 5 eV, it stays there longest from 0.40 eV, and that stretch ends at 2.96 eV. It stays under 1 from the plasmon up to 2.96 eV, which is a clear window of 0.99 eV.", "At 633 nm, depending on the polarisation, it reflects 26% along a, 30% along b and 26% along c, a contrast of 4 points.", "Between 0.5 and 5 eV, a small sphere of it in water absorbs with its most prominent peak at 1.45 eV, where its cross-section for each volume is 90 μm² per μm³ and ε is −3.5 + 0.57i for the polarisation that absorbs most. The sphere's plasmon needs ε₁ near −3.5 and a small ε₂.", "From 0.3 eV, the lowest energy that is looked at, to 1.89 eV the crystal is hyperbolic: ε₁ is negative for one polarisation and positive for another, and in both larger in size than ε₂. The loss matters least at 1.05 eV, where ε is 5.8 + 0.07i along a, 6.3 + 0.04i along b and −10 + 1.4i along c. Its upper end is set by the negative ε₁, and just beyond it ε is −0.29 + 0.32i along c.", "Its free electrons move almost only along one direction. Such a metal often opens a gap by a Peierls distortion, which needs a larger cell or less symmetry than the relaxation allows.", "The remaining notes are on the crystal's structure and ground state.", "In our runs, under 1% of the halogen-rich crystals that began from a measured structure were metals without moments. So the real crystal may distort, split its valences or take moments, and have a gap, though HSE06 seldom opened one in such a metal's own structure."]}, "run_times": {"this_property": ["r²SCAN+rVV10 single point with independent-particle optics (8 atoms, 192 k-points, 96-point k-mesh for the optics, 155 bands, k·p interpolation between the k-points): 65 s on 4 vCPUs (AMD EPYC)."]}}